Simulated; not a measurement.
{"formula": "Ca2Au3", "space_group": "P4/mbm", "property": "orbital make-up of the electronic states", "method": {"name": "r²SCAN, with Löwdin's projections of the states", "program": "our DFT code", "known_error": "In our tests on 61 crystals, our DFT code and VASP agreed within 0.05 eV on a centre and 1 point on a share nine times in ten, but another choice of orbitals often changes a share by 10 to 60% of itself, and typically moves a centre by 0.1 eV, or by 0.3 for an early metal's d and 0.7 for a metal's p."}, "notes": ["Our DFT code projects the states on free atoms' orbitals, made orthogonal by Löwdin's method, and our own script averages over energy, so counts and shares are approximate.", "A shell's centre is the mean energy of the middle 80% of its filled states, over all its element's atoms, and its marks are the means around their 10% and 90% points. Its count includes its share of the bonds, so a formally empty shell has one too.", "Energies are from the Fermi level, and states are counted down to −12 eV. A shell may have gaps between its marks, so its centre is a mean and needn't be a level. Weight in a distant band can pull a mark far out, and the centre too.", "Densities of states are of both spins, and are converged to about 5%, except beside narrow peaks and in dips. Those at the Fermi level are averaged over about 0.1 eV, so beside a steep edge they take in its tail.", "The empty d shell of Ca is projected on for the shares, and not for the counts.", "The d shell of Ca is wide enough to take in part of the neighbours' states, so its weight at the Fermi level can be too high.", "These states are calculated without spin–orbit coupling, which would split Au 5d."], "caution": "Some of these results are doubtful; see the notes after them.", "values": {"filled_shells": {"Au 5d": {"electrons_per_atom": 9.8, "centre_eV": -4.65, "lower_mark_eV": -5.7, "upper_mark_eV": -3.5}}, "states_at_the_fermi_level_per_eV_per_atom": 0.33, "mean_states_per_eV_per_atom_in_ranges_from_the_fermi_level": {"−1.5 to 0 eV": 0.26, "−0.3 to 0 eV": 0.29, "0 to 0.3 eV": 0.39, "0 to 1.5 eV": 0.56}, "shares_at_the_fermi_level_percent": {"Ca 3d": 34, "Au 5d": 7, "the rest": 59}, "states_at_the_fermi_level_per_eV_per_atom_of_its_element": {"Ca 3d": 0.28, "Au 5d": 0.036}}, "structure": {"cell": {"a": 7.676, "c": 3.938}, "sites": [["Ca", "4g", 0.1743, 0.6743, 0], ["Au", "2b", 0, 0, 0.5], ["Au", "4h", 0.3715, 0.8715, 0.5]], "relaxed_in": "r²SCAN", "starting_structure": "a calculated one from the Open Quantum Materials Database"}, "ground_state": {"method": "r²SCAN", "program": "our DFT code", "energy_above_hull_meV_per_atom": 30, "magnetic_order": "none"}, "notes_on_the_results": {"notes": ["Within 1.5 eV of the Fermi level the density of states, per eV and atom and averaged over about 0.1 eV, is highest (0.82) at +0.95 eV. Within 1.5 eV of the Fermi level it is lowest (0.23) at −0.70 eV.", "The rest of the states lies in shells that aren't named, such as most elements' outer s, or in no orbital, as between the atoms. At the Fermi level it is so large that the named shells are a poor description. Most metals' empty p shells aren't projected on, so their neighbours' counts and shares take in part of that weight.", "The remaining notes are on the crystal's structure and ground state.", "Another structure of this formula, one from Alexandria in space group Immm, lies 18 meV per atom below the crystal."]}, "run_times": {"this_property": ["Our DFT code, r²SCAN single point with density of states, 2 runs (10 atoms, 225 k-points, 1,377-point k-mesh for the density of states): 16 to 20 s each on 16 vCPUs.", "Of these, the runs added for the analysis of the shells (methods run: r²SCAN) used 5.3 vCPU-minutes.", "Of these, the runs added for the analysis of the Fermi level (methods run: r²SCAN) used 4.3 vCPU-minutes.", "A calculation may also rest on runs that weren't added for it."]}}